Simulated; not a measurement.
{"formula": "TmRuB2", "space_group": "Pnma", "property": "Bader charges", "method": {"name": "r²SCAN, with Bader's analysis of the density", "program": "our DFT code", "known_error": "In our tests on ten compounds of lanthanides with 4f in the core, our DFT code's charge on the lanthanide was 0.03 to 0.08 e higher than VASP's, and no other element's differed by more."}, "notes": ["A Bader charge is not an oxidation state: in a salt it's usually smaller, and in an alloy it also counts how the atoms share the space.", "Our own script averages the atoms' charges, and gives any maximum of the density on a bond between two like atoms of a non-metal or metalloid to those atoms.", "Electrons between the atoms, as in an electride, count as an atom's unless the density has a maximum there.", "The remaining notes are on the crystal's structure and ground state.", "Tm is calculated as trivalent, with its 4f electrons held in the core, so their moment and levels are left out. Its PAW file is pslibrary's, regenerated with an added f projector that was set by agreement with VASP."], "structure": {"cell": {"a": 5.82, "b": 5.253, "c": 6.292}, "sites": [["Tm", "4c", 0.0101, 0.25, 0.1651], ["Ru", "4c", 0.1815, 0.25, 0.6818], ["B", "8d", 0.134, 0.5835, 0.4626]], "relaxed_in": "r²SCAN", "starting_structure": "a calculated one from the Materials Project"}, "values": {"mean_charges_e": {"Tm": 1.61, "Ru": -0.4, "B": -0.6}, "mean_basin_volumes_Å3": {"Tm": 13.3, "Ru": 16.6, "B": 9.1}}, "ground_state": {"method": "r²SCAN", "program": "our DFT code", "energy_above_hull_meV_per_atom": 0, "magnetic_order_without_4f_moments": "none"}, "run_times": {"this_property": ["Our DFT code, r²SCAN single point with Bader charges (16 atoms, 490 k-points): 19 s on 16 vCPUs (AMD EPYC)."]}}